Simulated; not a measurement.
{"material": "amorphous SiO₂/largely crystalline HfO₂ with an oxide layer of 75% Li and 25% Ca", "family": "dipole layers between amorphous silica and largely crystalline hafnia", "design": {"dopant": "Li", "codopant": "Ca", "share": 25}, "added_cations_1e14_per_cm2": {"Ca": 1.81, "Li": 5.44}, "method": "Learned potentials made this structure. NEP89 quenched the two films, and PET-MAD relaxed them, and then, with every mass set to 25 u, melted the middle of the stack at 5000 K, held it at 3200 K for 4.5 ps, cooled it to 1400 K in 9 ps and then to 100 K, and relaxed it. r²SCAN at 500 eV (PAW, Γ point, dipole correction) then relaxed it for up to 12 steps, towards 0.12 eV/Å. Atoms tagged 0 stayed where the potentials put them, and those tagged 2 moved as one body. The undoped stacks' and crystalline oxides' values were calculated beforehand in the DFT code, with the same PAW files. A threshold shift is the vacuum step of a blank, which is the same stack with a layer of HfO₂, less this stack's.", "check_against_measurements": "This method missed its check: for six elements, differences between mean shifts were 0.32 V off, where 0.25 was allowed and predicting no change gives 0.44. That supports a large change's direction, and not its size. The other quantities are unchecked. No measured shift was compared for Ca. No measured shift was compared for Li.", "limits": "There is no silicon channel, gate metal or fixed charge, and the layer was put at the interface by hand. The potentials have no explicit long-range electrostatics. PET-MAD's energies favour large dipoles more than r²SCAN's do, so it probably exaggerates differences between layers. The slab's free faces can set its gap. The melt's height is fixed by an assumed volume for each oxide, which the added thickness mostly repeats.", "note": "This is one small glass. Its step scatters from glass to glass by 0.6 to 1.2 V, depending on the layer, so only the mean of many is a prediction. A state's shares are as the DFT code divides it among the atoms, and another division would give other shares.", "zero_of_the_shifts": "The blank only adds HfO₂ to HfO₂, which should shift nothing, yet its vacuum step lies 0.26 ± 0.05 V from that of the stack with no layer, for an unknown cause. So the zero of these shifts is unsure by about that much, and those from the blank were mostly more negative than the measured ones.", "threshold_shift_of_all_cells_V": {"mean": -0.872, "standard_error": 0.086, "cells": 127, "mean_from_the_stack_with_no_layer": -0.613}, "r2SCAN": {"vacuum_step_hafnia_less_silica_eV": -0.358, "slab_gap_eV": 4.378, "highest_filled_state_shares": {"O": 0.95, "Si": 0.0, "Hf": 0.05, "Li": 0.0, "Ca": 0.0}, "lowest_empty_state_shares": {"O": 0.65, "Si": 0.23, "Hf": 0.07, "Li": 0.03, "Ca": 0.02}, "threshold_shift_V": -0.668, "largest_force_left_eV_per_angstrom": 0.105, "dopants": {"Ca": {"effective_coordination_number": 4.55, "oxygen_bond_angstrom": 2.379, "share_of_its_oxygens_on_Si": 0.56, "share_of_its_oxygens_on_Hf": 0.67}, "Li": {"effective_coordination_number": 3.32, "oxygen_bond_angstrom": 1.971, "share_of_its_oxygens_on_Si": 0.4, "share_of_its_oxygens_on_Hf": 0.85}}, "Si_O_Si_bridges": 41, "oxygens_on_one_Si": 14, "O_O_bonds": 0}, "structure_from_the_learned_potentials": {"cell_angstrom": [10.5, 10.5, 28.0], "elements": "O Si O Si O O O O O O Si O Si O O O O Si O Si O O O Si O O Si O O O O Si Si Si O O Si O Si O O O O O O O Si Si Si O Si O Si Si O Si O O O O Si O Si Si O O O O O O Si O O Hf O O O O O O O Hf O O Hf O O Hf Hf Hf Hf O O O O O Hf O O O O O Hf O Hf Hf Hf O Hf O Hf Hf O O O Hf O Hf Hf O O O O Hf O O O O O O Hf O O Hf O O Hf O O Hf Hf O O O Li Li O Ca Li Li Li O O O Li O Ca", "tags": "1000110001011011010110111001100111110001110011100010011110000100000001001121121222111222111222112121122121211221121121122122122221122211211222111111111111111", "positions_angstrom": [[0.928, 3.783, 9.886], [8.499, 0.38, 6.71], [6.005, 5.307, 8.302], [9.253, 5.872, 7.245], [7.601, 10.153, 11.83], [4.587, 3.525, 10.348], [2.183, 1.842, 8.49], [8.112, 10.235, 8.153], [0.698, 2.908, 6.57], [6.397, 9.045, 9.764], [9.8, 2.844, 7.417], [10.078, 5.797, 10.73], [1.021, 2.218, 9.563], [5.594, 0.103, 7.683], [6.09, 4.072, 12.932], [7.883, 2.156, 11.78], [1.512, 9.627, 8.159], [7.129, 8.715, 11.178], [10.091, 1.973, 8.754], [9.622, 7.174, 10.069], [4.31, 5.666, 11.701], [7.318, 10.379, 5.698], [6.496, 1.11, 9.893], [2.88, 5.813, 12.505], [2.198, 7.264, 12.284], [7.854, 5.862, 6.412], [1.434, 7.113, 6.395], [5.4, 1.251, 12.286], [2.878, 8.467, 10.096], [1.994, 0.681, 6.13], [9.397, 4.352, 7.783], [1.76, 8.44, 11.286], [1.294, 0.767, 12.546], [10.044, 4.869, 15.497], [0.348, 8.211, 10.462], [5.546, 6.874, 14.375], [5.011, 2.874, 6.495], [5.503, 6.865, 6.194], [4.252, 7.87, 6.202], [6.168, 8.119, 12.298], [9.864, 3.646, 12.15], [1.242, 1.462, 10.977], [9.069, 6.907, 8.508], [4.816, 9.271, 5.486], [0.596, 3.745, 15.044], [1.762, 4.772, 12.007], [5.408, 4.489, 11.532], [2.5, 8.381, 8.551], [2.096, 2.129, 6.886], [8.59, 2.023, 6.687], [6.028, 8.328, 13.916], [5.71, 4.23, 5.914], [5.738, 3.947, 9.178], [0.376, 4.502, 11.25], [6.682, 4.497, 10.456], [6.772, 1.058, 11.512], [10.274, 0.696, 12.983], [1.685, 7.072, 8.015], [0.053, 6.23, 6.277], [9.991, 10.393, 6.404], [1.025, 9.971, 6.629], [3.155, 5.451, 14.019], [6.66, 10.376, 8.865], [6.28, 5.552, 6.701], [3.852, 8.416, 7.669], [5.303, 1.534, 5.613], [3.381, 3.003, 6.461], [5.571, 2.79, 8.039], [1.128, 8.597, 5.8], [8.754, 5.018, 14.49], [5.718, 0.02, 6.06], [2.946, 6.941, 5.71], [0.554, 7.622, 18.26], [7.427, 8.75, 16.903], [6.25, 9.006, 20.694], [2.786, 6.338, 17.249], [0.952, 10.412, 18.929], [6.247, 3.759, 20.695], [9.427, 4.44, 16.94], [8.0, 3.433, 22.506], [8.0, 8.684, 22.507], [4.498, 4.873, 20.989], [3.526, 0.948, 16.19], [2.118, 2.517, 17.924], [1.935, 2.336, 15.567], [9.748, 9.007, 20.69], [1.006, 0.991, 22.454], [7.998, 10.122, 20.98], [8.054, 3.552, 13.23], [2.678, 4.41, 18.074], [9.824, 0.347, 17.814], [9.752, 1.032, 20.499], [4.5, 0.991, 22.453], [2.746, 3.76, 20.696], [2.215, 1.563, 13.625], [0.583, 1.118, 16.41], [4.5, 10.121, 20.981], [4.597, 0.142, 18.773], [0.997, 3.431, 22.514], [8.363, 7.744, 10.895], [6.182, 2.913, 17.715], [6.249, 6.283, 20.504], [2.748, 7.537, 22.085], [9.266, 9.595, 16.39], [2.748, 2.284, 22.081], [4.143, 6.042, 15.582], [9.749, 2.286, 22.082], [5.09, 9.61, 14.301], [4.305, 9.435, 16.213], [0.994, 8.684, 22.508], [0.999, 4.871, 20.988], [1.536, 7.697, 16.53], [8.527, 1.831, 17.908], [2.751, 1.037, 20.493], [7.888, 9.951, 18.679], [6.514, 1.064, 18.309], [4.494, 3.431, 22.509], [9.718, 6.113, 18.26], [2.701, 0.657, 18.253], [9.752, 3.756, 20.694], [7.992, 0.994, 22.451], [0.871, 4.885, 18.857], [1.005, 6.243, 22.457], [0.997, 10.123, 20.98], [3.176, 7.935, 15.311], [2.753, 6.287, 20.501], [2.747, 9.011, 20.699], [9.748, 6.283, 20.504], [8.001, 6.243, 22.459], [5.499, 8.068, 16.973], [6.3, 4.813, 18.128], [6.247, 1.033, 20.495], [4.5, 8.68, 22.507], [6.25, 7.535, 22.086], [4.46, 4.813, 18.894], [8.133, 4.826, 18.969], [9.749, 7.539, 22.083], [8.114, 6.997, 17.444], [7.438, 8.591, 14.74], [6.247, 2.286, 22.079], [8.001, 4.873, 20.986], [4.499, 6.24, 22.463], [3.223, 3.998, 16.171], [5.896, 5.239, 16.301], [7.18, 6.103, 15.178], [9.44, 3.334, 18.661], [0.187, 6.342, 15.856], [8.753, 0.044, 14.346], [8.131, 2.912, 16.408], [4.136, 1.755, 10.997], [2.378, 7.667, 19.144], [6.253, 0.118, 16.555], [2.621, 9.247, 17.41], [1.862, 9.789, 12.155], [9.648, 1.788, 11.602], [7.715, 2.192, 14.597], [5.382, 1.48, 14.573]]}, "structure_after_r2SCAN": {"cell_angstrom": [10.5, 10.5, 28.0], "elements": "O Si O Si O O O O O O Si O Si O O O O Si O Si O O O Si O O Si O O O O Si Si Si O O Si O Si O O O O O O O Si Si Si O Si O Si Si O Si O O O O Si O Si Si O O O O O O Si O O Hf O O O O O O O Hf O O Hf O O Hf Hf Hf Hf O O O O O Hf O O O O O Hf O Hf Hf Hf O Hf O Hf Hf O O O Hf O Hf Hf O O O O Hf O O O O O O Hf O O Hf O O Hf O O Hf Hf O O O Li Li O Ca Li Li Li O O O Li O Ca", "tags": "1000110001011011010110111001100111110001110011100010011110000100000001001121121222111222111222112121122121211221121121122122122221122211211222111111111111111", "positions_angstrom": [[0.91, 3.771, 9.869], [8.499, 0.38, 6.71], [6.005, 5.307, 8.302], [9.253, 5.872, 7.245], [7.453, 10.07, 11.848], [4.565, 3.493, 10.307], [2.183, 1.842, 8.49], [8.112, 10.235, 8.153], [0.698, 2.908, 6.57], [6.385, 9.01, 9.705], [9.8, 2.844, 7.417], [9.999, 5.752, 10.716], [1.016, 2.208, 9.561], [5.594, 0.103, 7.683], [5.97, 3.983, 12.907], [7.796, 2.062, 11.724], [1.512, 9.627, 8.159], [7.034, 8.64, 11.147], [10.091, 1.973, 8.754], [9.577, 7.145, 10.079], [4.206, 5.609, 11.648], [7.318, 10.379, 5.698], [6.416, 1.074, 9.893], [2.792, 5.731, 12.482], [2.132, 7.192, 12.262], [7.854, 5.862, 6.412], [1.434, 7.113, 6.395], [5.281, 1.194, 12.264], [2.854, 8.438, 10.1], [1.994, 0.681, 6.13], [9.397, 4.352, 7.783], [1.721, 8.381, 11.276], [1.195, 0.698, 12.502], [9.823, 4.716, 15.393], [0.314, 8.165, 10.446], [5.361, 6.744, 14.284], [5.011, 2.874, 6.495], [5.503, 6.865, 6.194], [4.252, 7.87, 6.202], [6.028, 7.998, 12.198], [9.752, 3.56, 12.064], [1.226, 1.42, 10.951], [9.069, 6.907, 8.508], [4.816, 9.271, 5.486], [0.322, 3.546, 14.938], [1.65, 4.71, 12.012], [5.328, 4.457, 11.518], [2.5, 8.381, 8.551], [2.096, 2.129, 6.886], [8.59, 2.023, 6.687], [5.824, 8.202, 13.816], [5.71, 4.23, 5.914], [5.738, 3.947, 9.178], [0.283, 4.448, 11.228], [6.636, 4.51, 10.476], [6.658, 0.984, 11.512], [10.16, 0.595, 12.876], [1.685, 7.072, 8.015], [0.053, 6.23, 6.277], [9.991, 10.393, 6.404], [1.025, 9.971, 6.629], [3.076, 5.301, 13.97], [6.66, 10.376, 8.865], [6.28, 5.552, 6.701], [3.852, 8.416, 7.669], [5.303, 1.534, 5.613], [3.381, 3.003, 6.461], [5.571, 2.79, 8.039], [1.128, 8.597, 5.8], [8.565, 4.951, 14.364], [5.718, 0.02, 6.06], [2.946, 6.941, 5.71], [0.3, 7.402, 18.185], [7.182, 8.575, 16.783], [5.959, 8.736, 20.584], [2.57, 6.216, 17.228], [0.682, 10.196, 18.829], [5.956, 3.489, 20.585], [9.152, 4.281, 16.809], [7.709, 3.163, 22.396], [7.708, 8.415, 22.397], [4.206, 4.604, 20.879], [3.284, 0.786, 16.103], [1.9, 2.34, 17.836], [1.708, 2.2, 15.533], [9.457, 8.738, 20.58], [0.715, 0.721, 22.344], [7.707, 9.852, 20.871], [7.922, 3.435, 13.176], [2.395, 4.262, 17.987], [9.562, 0.162, 17.748], [9.46, 0.763, 20.39], [4.209, 0.721, 22.343], [2.455, 3.49, 20.586], [2.086, 1.488, 13.596], [0.324, 0.965, 16.357], [4.209, 9.851, 20.872], [4.325, -0.085, 18.646], [0.706, 3.161, 22.404], [8.316, 7.72, 10.9], [5.907, 2.678, 17.557], [5.958, 6.014, 20.394], [2.457, 7.267, 21.975], [9.04, 9.41, 16.314], [2.457, 2.014, 21.971], [3.968, 5.962, 15.557], [9.458, 2.017, 21.972], [4.835, 9.448, 14.187], [4.037, 9.282, 16.104], [0.703, 8.414, 22.398], [0.708, 4.602, 20.878], [1.282, 7.534, 16.461], [8.255, 1.637, 17.852], [2.46, 0.767, 20.383], [7.601, 9.733, 18.572], [6.239, 0.849, 18.218], [4.203, 3.161, 22.399], [9.439, 5.916, 18.177], [2.425, 0.465, 18.164], [9.461, 3.486, 20.585], [7.7, 0.724, 22.341], [0.552, 4.635, 18.741], [0.714, 5.974, 22.347], [0.706, 9.854, 20.87], [2.912, 7.776, 15.214], [2.462, 6.017, 20.391], [2.456, 8.742, 20.589], [9.457, 6.013, 20.394], [7.709, 5.973, 22.349], [5.231, 7.874, 16.812], [6.026, 4.553, 18.047], [5.956, 0.764, 20.385], [4.209, 8.411, 22.397], [5.958, 7.265, 21.976], [4.187, 4.559, 18.797], [7.858, 4.597, 18.854], [9.458, 7.269, 21.973], [7.882, 6.829, 17.306], [7.224, 8.506, 14.633], [5.956, 2.016, 21.969], [7.71, 4.603, 20.876], [4.208, 5.971, 22.353], [2.931, 3.868, 16.104], [5.682, 5.083, 16.242], [6.982, 5.932, 15.114], [9.213, 3.15, 18.546], [0.01, 6.158, 15.732], [8.638, -0.065, 14.289], [7.91, 2.721, 16.349], [4.047, 1.732, 10.962], [2.144, 7.396, 19.032], [5.994, -0.065, 16.447], [2.352, 9.09, 17.293], [1.794, 9.726, 12.144], [9.556, 1.722, 11.514], [7.566, 2.066, 14.524], [5.18, 1.333, 14.56]]}, "run_times": ["melt and quench of 2 cells with the learned potential PET-MAD, 64 runs (157 atoms): 1,968 to 5,883 s each on 4 vCPUs (AMD EPYC, Intel Xeon).", "r²SCAN relaxation, 127 runs (157 atoms): 94 to 970 s each on 16 vCPUs (AMD EPYC, Intel Xeon).", "HSE06 single point, 4 runs (157 atoms): 369 to 795 s each on 16 vCPUs (AMD EPYC, Intel Xeon)."]}